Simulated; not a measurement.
{"formula": "SrAg6Zn6", "space_group": "Immm", "property": "relaxed structure and formation energy", "method": {"name": "r²SCAN", "program": "dft", "known_error": "On alloys and other crystals with few anions or none in our tests, it missed measured formation enthalpies by 0.05 eV per atom and volumes by 1.5% on average. Its competing phases and elements may have used any of our builds. Put on one zero, their energies agreed within 0.13 meV per atom in nine of ten, but about one magnetic run in fifty ended in another state."}, "notes": ["A learned potential took the relaxation's first steps, and DFT finished it. No distortion of lower symmetry was looked for, except any that an order of spins or orbitals brings, so the crystal may be unstable against one.", "The hull is built from a list of measured and predicted phases of these elements, in the same method. Most of those were relaxed by a learned potential and then loosely by DFT, which in a few left the potential's cell as it was.", "In our tests the cohesive energies of 22 transition metals missed by 0.4 eV per atom on average, and a compound carries its elements' errors in proportion.", "The states at the Fermi level are averaged over about 0.1 eV.", "A label such as Ag1 counts that element's sites, in the structure's order.", "The formation energy is relative to fcc Sr (ferromagnetic in r²SCAN, unlike the real metal; the moments lower that metal by about 8 meV per Sr atom), fcc Ag and hcp Zn.", "Our list of phases has no other structure of this formula, so none was compared."], "structure": {"cell": {"a": 5.152, "b": 9.264, "c": 9.376}, "sites": [["Sr", "2a", 0, 0, 0], ["Ag", "4g", 0, 0.3512, 0], ["Ag", "4h", 0, 0.2903, 0.5], ["Ag", "4i", 0, 0, 0.3496], ["Zn", "4j", 0.5, 0, 0.2323], ["Zn", "8k", 0.25, 0.25, 0.25]], "relaxed_in": "r²SCAN", "before_relaxation": {"source": "a calculated one from the Alexandria database", "space_group": "Immm", "cell": {"a": 5.276, "b": 9.354, "c": 9.424}, "sites": [["Sr", "2a", 0, 0, 0], ["Ag", "4g", 0, 0.35, 0], ["Ag", "4h", 0, 0.2918, 0.5], ["Ag", "4i", 0, 0, 0.3478], ["Zn", "4j", 0.5, 0, 0.2295], ["Zn", "8k", 0.25, 0.25, 0.25]]}}, "values": {"formation_energy_eV_per_atom": -0.142, "energy_above_hull_meV_per_atom": 15, "cohesive_energy_eV_per_atom": 2.28, "band_gap_eV": 0.0, "states_at_fermi_level_per_eV_per_atom": 0.32, "unenhanced_sommerfeld_coefficient_mJ_per_K2_per_mol_of_atoms": 0.75, "density_g_per_cm3": 8.37, "volume_Å3_per_atom": 17.21, "magnetic_order": "none", "dimensions_of_bonding": 3, "is_polar": false, "nearest_neighbours_Å": {"Zn–Zn": 2.58, "Ag–Zn": 2.7, "Ag–Ag": 2.76, "Sr–Ag": 3.23}, "neighbours": {"Sr": "8 Ag (4 at 3.23, 2 at 3.25 and 2 at 3.28 Å) and 12 Zn (4 at 3.37 and 8 at 3.54 Å)", "Ag1": "7 Ag (1 at 2.76, 2 at 2.89 and 4 at 3.24 Å), 6 Zn (4 at 2.83 and 2 at 2.86 Å) and 1 Sr at 3.25 Å", "Ag2": "6 Zn (4 at 2.70 and 2 at 2.92 Å), 4 Ag (2 at 2.89 and 2 at 3.04 Å) and 2 Sr at 3.23 Å [distorted icosahedron]", "Ag3": "6 Zn (2 at 2.80 and 4 at 2.81 Å), 7 Ag (1 at 2.82, 2 at 3.04 and 4 at 3.24 Å) and 1 Sr at 3.28 Å", "Zn1": "4 Zn at 2.66 Å, 6 Ag (2 at 2.80, 2 at 2.86 and 2 at 2.92 Å) and 2 Sr at 3.37 Å [distorted icosahedron]", "Zn2": "4 Zn (2 at 2.58 and 2 at 2.66 Å), 6 Ag (2 at 2.70, 2 at 2.81 and 2 at 2.83 Å) and 2 Sr at 3.54 Å [icosahedron]"}, "lowest_mixture_of_other_formulas": [{"formula": "SrAg8Zn4", "space_group": "I4/mmm", "share_of_atoms": 0.734, "formation_energy_eV_per_atom": -0.135, "structure_is_from": "OQMD"}, {"formula": "Sr4Zn51", "space_group": "R-3", "share_of_atoms": 0.254, "formation_energy_eV_per_atom": -0.219, "structure_is_from": "the Materials Project"}, {"formula": "SrAg5", "space_group": "P6/mmm", "share_of_atoms": 0.012, "formation_energy_eV_per_atom": -0.181, "structure_is_from": "the Materials Project"}], "energy_above_that_mixture_meV_per_atom": 15}, "notes_on_the_results": {"notes": ["The relaxed crystal is itself among the listed phases, one from Alexandria.", "No lower state came from starting with parallel spins."]}, "run_times": {"relaxation_and_ground_state": ["The learned potential PET-MAD, first guess at the structure, which DFT may not use (13 atoms): 18 s on 4 vCPUs (AMD EPYC).", "r²SCAN single point, 4 runs (13 atoms): from 8 s (160 k-points, light settings) to 19 s (160 k-points, spin-polarised, light settings) on 4 vCPUs, summing to 61 s.", "r²SCAN single point (13 atoms, 160 k-points, spin-polarised, light settings): 3 s on one H100 GPU.", "r²SCAN relaxation (13 atoms, 160 k-points, 4 steps): 30 s on 4 vCPUs (Intel Xeon 6975P-C).", "r²SCAN relaxation (13 atoms, 384 k-points, 4 steps): 36 s on 16 vCPUs (Intel Xeon).", "r²SCAN single point with band energies (13 atoms, 256 k-points, bands at 204 k-points): 49 s on 4 vCPUs (AMD EPYC 9R45).", "Together these used 20 vCPU-minutes and 3 s of an H100."]}}